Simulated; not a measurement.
{"formula": "Cs3Ag3Sb2", "space_group": "R-3m", "property": "effective masses", "method": {"name": "r²SCAN+rVV10 without spin–orbit coupling or phonons, as the bare bands' conductivity masses, averaged over each edge's carriers at 300 K", "program": "The DFT code and BoltzTraP2 26.3.1", "known_error": "In our tests against HSE06 with spin–orbit coupling, r²SCAN's mean masses were 8% off for the electrons of 12 semiconductors and 13% off for the holes of nine, which were mostly too light."}, "notes": ["A carrier's mass is the harmonic mean over directions.", "The distance to the next band is the least at one k-point, among the states within 0.1 eV of the edge.", "Spin–orbit coupling on its heavy atoms can change the masses markedly.", "Coordinates of k are in the reciprocal axes of the conventional cell.", "The remaining notes are on the crystal's structure and ground state.", "The gap in r²SCAN+rVV10 is typically 20 to 30% too narrow, by our tests."], "structure": {"cell": {"a": 6.603, "c": 23.015}, "sites": [["Cs", "3a", 0, 0, 0], ["Cs", "6c", 0, 0, 0.414], ["Ag", "9d", 0.5, 0, 0.5], ["Sb", "6c", 0, 0, 0.2497]], "relaxed_in": "r²SCAN+rVV10", "starting_structure": "a calculated one, made by putting other elements into a structure from the Materials Project or the Crystallography Open Database and relaxing it with the learned potential PET-OMat"}, "values": {"electron_mass_mₑ": 0.41, "electron_masses_by_direction_mₑ": {"in the ab plane": 0.34, "along c": 0.76}, "electron_density_of_states_mass_mₑ": 0.43, "effective_density_of_conduction_states_at_300_K_per_cm3": 7.1e+18, "conduction_bottom_at": "zone-boundary point k = (0, 0, 1.5)", "distance_to_the_next_conduction_band_eV": 0.31, "hole_mass_mₑ": 0.89, "hole_masses_by_direction_mₑ": {"in the ab plane": 0.95, "along c": 0.8}, "hole_density_of_states_mass_mₑ": 3.3, "effective_density_of_valence_states_at_300_K_per_cm3": 1.5e+20, "valence_top_at": "near k = (0.21, 0.4, 1)", "distance_to_the_next_valence_band_eV": 0.13}, "ground_state": {"method": "r²SCAN+rVV10", "program": "dft", "energy_above_hull_meV_per_atom": 0, "magnetic_order": "none"}, "run_times": {"this_property": ["r²SCAN+rVV10 single point with band energies, 2 runs (8 atoms, 36 k-points): 9 s (bands at 1 k-point) and 15 s (bands at 28 k-points) on 4 vCPUs (Intel Xeon).", "r²SCAN+rVV10 single point with band energies, 5 runs (8 atoms, 36 k-points): from 7 s (bands at 163 k-points) to 17 s (bands at 320 k-points) on 16 vCPUs, summing to 59 s.", "BoltzTraP2, band interpolation and Boltzmann transport (8 atoms, 6 bands, 563 irreducible k-points): 18 s on 4 vCPUs (AMD EPYC).", "Together these used 19 vCPU-minutes."]}}